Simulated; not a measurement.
{"formula": "NpGa2", "space_group": "P6/mmm", "property": "altermagnetism and spin splitting", "method": {"name": "r²SCAN", "program": "dft", "known_error": "Its classing of a given order agreed with a second analysis for all 137 antiferromagnets in our tests, so it is as sure as the calculated order and structure."}, "notes": ["These values belong to the calculated collinear order, which may well not be the real one, and another order would have others.", "The values leave out spin–orbit coupling.", "The remaining notes are on the crystal's structure and ground state.", "A partly filled 5f shell has several states in r²SCAN, and a calculation can end in one that is up to 0.1 eV per atom above the lowest, with another gap and another ranking of the magnetic orders. In our tests, r²SCAN's volumes for metals with moments on uranium, plutonium or americium ran from 6% too small to 15% too large.", "The moments on neptunium are the spins alone, without the orbital moment, which opposes the spin and is usually as large or larger. The real moments on neptunium, and their order, may be quite different, and in many such metals they vanish.", "DFT can miss strong correlation in the 5f bands of neptunium, so the real states at the Fermi level may be quite different.", "r²SCAN can give a metal moments that are too large, or that the real one lacks, and can choose the wrong order."], "caution": "The crystal's structure or ground state is in some doubt; see the notes after the results.", "structure": {"cell": {"a": 4.249, "c": 4.171}, "sites": [["Np", "1a", 0, 0, 0], ["Ga", "2d", "1/3", "2/3", 0.5]], "relaxed_in": "r²SCAN", "starting_structure": "a measured one from the Crystallography Open Database"}, "values": {"is_altermagnet": false, "largest_spin_moment_within_a_sphere_μB": 3.86}, "measured": ["Measured: ordered moment 2.39 μB (for Np, Mössbauer spectroscopy and magnetization)."], "ground_state": {"method": "r²SCAN", "program": "dft", "energy_above_hull_meV_per_atom": 0, "magnetic_order": "antiferromagnetic", "kind_of_order_is_decided_in_this_method": false}, "notes_on_the_results": {"notes": ["In the calculated order, spins are opposed in all of the Np–Np pairs at 4.17 Å and in 2/3 at 4.25 Å. The real crystal's pattern can be another.", "It isn't an altermagnet, since a translation takes one spin's atoms to the other's, which makes the two spins' bands the same at every k-point. None of the orders that were searched is one.", "The remaining notes are on the crystal's structure and ground state.", "Relaxing the crystal in its magnetic order failed or led to another order, so its structure is not its own minimum.", "Its orders lie further apart than couplings of spins could put them, mostly by their fillings of the 5f orbitals, so the order is in doubt."]}}